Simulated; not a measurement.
{"material": "amorphous SiO₂/largely crystalline HfO₂ with an oxide layer of 75% La and 25% Al", "family": "dipole layers between amorphous silica and largely crystalline hafnia", "design": {"dopant": "La", "codopant": "Al", "share": 25}, "added_cations_1e14_per_cm2": {"Al": 1.81, "La": 5.44}, "method": "Learned potentials made this structure. NEP89 quenched the two films, and PET-MAD relaxed them, and then, with every mass set to 25 u, melted the middle of the stack at 5000 K, held it at 3200 K for 4.5 ps, cooled it to 1400 K in 9 ps and then to 100 K, and relaxed it. r²SCAN at 500 eV (PAW, Γ point, dipole correction) then relaxed it for up to 12 steps, towards 0.12 eV/Å. Atoms tagged 0 stayed where the potentials put them, and those tagged 2 moved as one body. The undoped stacks' and crystalline oxides' values were calculated beforehand in the DFT code, with the same PAW files. A threshold shift is the vacuum step of a blank, which is the same stack with a layer of HfO₂, less this stack's.", "check_against_measurements": "This method missed its check: for six elements, differences between mean shifts were 0.32 V off, where 0.25 was allowed and predicting no change gives 0.44. That supports a large change's direction, and not its size. The other quantities are unchecked. Measured with Al alone, in other stacks: +40 mV for each 10¹⁴/cm² (Suarez-Segovia et al., IEEE Electron Device Letters), and +0.12 V for 0.56 nm of its oxide (Zheng et al., IEEE Transactions on Electron Devices, 2022).", "limits": "There is no silicon channel, gate metal or fixed charge, and the layer was put at the interface by hand. The potentials have no explicit long-range electrostatics. PET-MAD's energies favour large dipoles more than r²SCAN's do, so it probably exaggerates differences between layers. The slab's free faces can set its gap. The melt's height is fixed by an assumed volume for each oxide, which the added thickness mostly repeats.", "note": "This is one small glass. Its step scatters from glass to glass by 0.6 to 1.2 V, depending on the layer, so only the mean of many is a prediction. A state's shares are as the DFT code divides it among the atoms, and another division would give other shares.", "zero_of_the_shifts": "The blank only adds HfO₂ to HfO₂, which should shift nothing, yet its vacuum step lies 0.26 ± 0.05 V from that of the stack with no layer, for an unknown cause. So the zero of these shifts is unsure by about that much, and those from the blank were mostly more negative than the measured ones.", "threshold_shift_of_all_cells_V": {"mean": -0.486, "standard_error": 0.073, "cells": 128, "mean_from_the_stack_with_no_layer": -0.221}, "r2SCAN": {"vacuum_step_hafnia_less_silica_eV": -1.59, "slab_gap_eV": 4.321, "highest_filled_state_shares": {"O": 0.92, "Si": 0.02, "Hf": 0.01, "Al": 0.0, "La": 0.05}, "lowest_empty_state_shares": {"O": 0.4, "Si": 0.01, "Hf": 0.14, "Al": 0.0, "La": 0.45}, "threshold_shift_V": 0.128, "largest_force_left_eV_per_angstrom": 0.089, "dopants": {"Al": {"effective_coordination_number": 4.19, "oxygen_bond_angstrom": 1.792, "share_of_its_oxygens_on_Si": 0.44, "share_of_its_oxygens_on_Hf": 0.67}, "La": {"effective_coordination_number": 5.32, "oxygen_bond_angstrom": 2.418, "share_of_its_oxygens_on_Si": 0.46, "share_of_its_oxygens_on_Hf": 0.58}}, "Si_O_Si_bridges": 40, "oxygens_on_one_Si": 16, "O_O_bonds": 0}, "structure_from_the_learned_potentials": {"cell_angstrom": [10.5, 10.5, 29.0], "elements": "O Si O O O O O O O O O O O Si Si Si O O Si Si O O O O Si Si O Si Si O Si O Si O O O O Si O Si Si O O O Si O O O O O Si O O O O O O O Si O Si O Si O O Si Si Si Si O O O Hf O O Hf Hf O O O O O O O O O O O O Hf O O O Hf O Hf O O O O O O Hf O Hf O O Hf Hf Hf O O Hf O O O Hf Hf O O O O Hf O Hf Hf O Hf O Hf O Hf O O Hf Hf O O O Hf O O O Hf O Al La O O Al O O O La O La O O O La La La O O", "tags": "01100111000100001100110111110001100100111000001010010110000111100011001111121122222111212221111211212221112211212222112211212122112221122211121211111111111111111111", "positions_angstrom": [[9.02, 7.674, 5.985], [0.778, 5.616, 16.259], [3.06, 6.812, 10.748], [6.569, 7.898, 8.595], [5.704, 0.952, 7.637], [2.721, 9.316, 12.404], [2.009, 5.4, 15.239], [2.872, 1.68, 9.647], [7.184, 9.766, 6.047], [5.627, 4.313, 5.419], [6.888, 3.154, 7.304], [0.323, 3.637, 12.336], [9.786, 10.264, 5.945], [10.114, 6.482, 6.323], [3.222, 9.884, 6.265], [6.782, 3.162, 5.675], [10.111, 6.162, 11.912], [0.135, 8.854, 12.04], [4.653, 4.762, 6.685], [9.652, 3.538, 5.96], [5.607, 6.113, 10.308], [0.589, 7.511, 9.969], [3.261, 10.345, 7.817], [5.452, 2.492, 9.708], [9.797, 0.928, 15.031], [1.85, 6.548, 9.748], [1.769, 9.84, 10.035], [10.005, 7.604, 11.127], [9.175, 4.836, 8.582], [6.327, 1.685, 5.185], [5.993, 0.391, 6.113], [7.331, 10.11, 10.211], [1.374, 9.872, 11.597], [0.166, 2.249, 5.818], [3.303, 5.57, 6.26], [6.248, 1.988, 13.2], [5.41, 5.811, 7.65], [2.508, 6.942, 6.677], [4.898, 8.539, 10.995], [4.175, 1.984, 10.612], [7.753, 8.848, 9.338], [2.224, 7.022, 8.27], [3.272, 8.268, 6.185], [9.987, 6.098, 7.915], [8.67, 9.215, 6.476], [1.891, 0.118, 5.644], [8.57, 7.893, 10.465], [4.352, 3.371, 7.521], [4.536, 0.538, 11.278], [10.084, 5.055, 5.513], [0.534, 0.724, 6.347], [9.55, 4.288, 10.06], [1.067, 7.062, 5.966], [7.282, 8.275, 16.477], [7.883, 8.691, 13.768], [8.748, 9.251, 8.097], [8.274, 3.358, 5.104], [9.363, 3.619, 7.543], [5.638, 2.512, 8.11], [4.122, 3.017, 11.865], [4.319, 9.638, 12.035], [4.561, 6.717, 12.845], [0.121, 4.736, 11.19], [4.597, 10.316, 5.545], [0.81, 0.624, 7.977], [6.348, 6.304, 8.85], [4.814, 2.71, 13.38], [4.579, 6.956, 11.246], [2.168, 0.381, 8.867], [7.698, 5.417, 8.846], [5.236, 9.564, 13.349], [1.412, 5.05, 10.225], [0.134, 7.552, 18.589], [9.306, 1.368, 13.514], [5.719, 1.373, 18.889], [1.926, 0.789, 23.464], [1.952, 10.122, 19.611], [0.258, 8.819, 20.242], [3.675, 7.188, 23.895], [3.675, 9.995, 23.836], [7.174, 9.997, 23.844], [7.177, 1.938, 23.894], [3.676, 4.746, 23.841], [0.311, 0.783, 19.693], [7.104, 3.657, 20.294], [3.53, 6.104, 19.429], [8.916, 4.792, 21.888], [3.9, 7.15, 16.144], [8.924, 7.514, 22.08], [8.925, 0.792, 23.466], [5.424, 10.04, 21.882], [2.188, 3.576, 18.184], [0.161, 6.164, 20.025], [5.287, 10.161, 19.824], [7.167, 9.116, 20.123], [1.926, 6.04, 23.468], [4.027, 2.262, 16.601], [9.028, 1.815, 16.116], [8.915, 10.041, 21.882], [0.191, 7.137, 15.875], [7.174, 4.748, 23.849], [5.425, 4.792, 21.887], [5.427, 0.791, 23.468], [5.459, 3.755, 18.235], [5.414, 5.113, 19.733], [7.163, 6.244, 20.032], [3.675, 1.936, 23.894], [0.176, 3.377, 22.368], [8.858, 8.076, 15.354], [1.847, 4.876, 19.701], [1.923, 4.788, 21.886], [10.253, 4.392, 16.235], [3.678, 8.626, 22.365], [1.926, 2.262, 22.076], [5.426, 7.513, 22.082], [1.923, 10.037, 21.881], [3.849, 7.669, 18.129], [8.821, 5.039, 19.727], [0.173, 9.996, 23.834], [0.176, 7.188, 23.894], [2.201, 0.875, 17.795], [8.305, 1.34, 19.038], [0.176, 8.625, 22.364], [3.546, 0.821, 20.018], [7.176, 3.382, 22.371], [9.082, 10.241, 19.807], [7.177, 7.19, 23.896], [3.676, 3.377, 22.368], [0.073, 3.67, 20.072], [3.774, 2.28, 18.62], [0.177, 1.937, 23.893], [8.924, 6.042, 23.471], [5.428, 2.264, 22.082], [8.882, 6.445, 18.158], [7.218, 7.733, 18.444], [5.427, 6.041, 23.472], [8.926, 2.265, 22.08], [0.174, 4.746, 23.839], [5.62, 6.431, 18.07], [2.744, 1.019, 15.658], [3.697, 3.672, 20.251], [1.926, 7.511, 22.078], [1.94, 8.562, 18.215], [7.175, 8.631, 22.368], [1.329, 5.947, 17.787], [0.402, 2.061, 13.021], [8.044, 4.107, 15.715], [9.115, 8.951, 18.267], [2.922, 9.634, 15.399], [7.04, 2.602, 18.849], [5.364, 8.992, 18.196], [3.635, 1.793, 14.063], [1.095, 0.86, 12.035], [10.47, 2.377, 18.015], [5.091, 4.029, 14.347], [2.284, 7.787, 14.496], [3.695, 8.804, 20.17], [9.934, 9.863, 15.33], [8.271, 3.774, 18.085], [4.008, 4.595, 16.214], [5.896, 7.588, 14.513], [7.319, 0.144, 12.421], [7.966, 6.186, 14.977], [0.869, 1.613, 14.823]]}, "structure_after_r2SCAN": {"cell_angstrom": [10.5, 10.5, 29.0], "elements": "O Si O O O O O O O O O O O Si Si Si O O Si Si O O O O Si Si O Si Si O Si O Si O O O O Si O Si Si O O O Si O O O O O Si O O O O O O O Si O Si O Si O O Si Si Si Si O O O Hf O O Hf Hf O O O O O O O O O O O O Hf O O O Hf O Hf O O O O O O Hf O Hf O O Hf Hf Hf O O Hf O O O Hf Hf O O O O Hf O Hf Hf O Hf O Hf O Hf O O Hf Hf O O O Hf O O O Hf O Al La O O Al O O O La O La O O O La La La O O", "tags": "01100111000100001100110111110001100100111000001010010110000111100011001111121122222111212221111211212221112211212222112211212122112221122211121211111111111111111111", "positions_angstrom": [[9.02, 7.674, 5.985], [0.592, 5.609, 15.959], [2.957, 6.94, 10.74], [6.569, 7.898, 8.595], [5.704, 0.952, 7.637], [2.723, 9.396, 12.356], [1.846, 5.39, 14.966], [2.865, 1.688, 9.63], [7.184, 9.766, 6.047], [5.627, 4.313, 5.419], [6.888, 3.154, 7.304], [0.32, 3.694, 12.321], [9.786, 10.264, 5.945], [10.114, 6.482, 6.323], [3.222, 9.884, 6.265], [6.782, 3.162, 5.675], [10.085, 6.204, 11.884], [0.183, 8.85, 12.014], [4.653, 4.762, 6.685], [9.652, 3.538, 5.96], [5.534, 6.13, 10.277], [0.491, 7.522, 9.893], [3.261, 10.345, 7.817], [5.468, 2.512, 9.7], [9.734, 0.915, 14.83], [1.786, 6.594, 9.728], [1.78, 9.796, 9.988], [9.966, 7.645, 11.099], [9.175, 4.836, 8.582], [6.327, 1.685, 5.185], [5.993, 0.391, 6.113], [7.265, 10.176, 10.111], [1.378, 9.9, 11.539], [0.166, 2.249, 5.818], [3.303, 5.57, 6.26], [6.232, 2.066, 13.184], [5.41, 5.811, 7.65], [2.508, 6.942, 6.677], [4.874, 8.568, 10.954], [4.172, 2.021, 10.576], [7.719, 8.882, 9.316], [2.224, 7.022, 8.27], [3.272, 8.268, 6.185], [9.987, 6.098, 7.915], [8.67, 9.215, 6.476], [1.891, 0.118, 5.644], [8.519, 7.977, 10.494], [4.352, 3.371, 7.521], [4.557, 0.587, 11.246], [10.084, 5.055, 5.513], [0.534, 0.724, 6.347], [9.541, 4.293, 10.06], [1.067, 7.062, 5.966], [7.13, 8.357, 16.25], [7.844, 8.702, 13.58], [8.748, 9.251, 8.097], [8.274, 3.358, 5.104], [9.363, 3.619, 7.543], [5.638, 2.512, 8.11], [4.126, 3.1, 11.783], [4.315, 9.683, 11.985], [4.412, 6.742, 12.781], [0.108, 4.779, 11.172], [4.597, 10.316, 5.545], [0.81, 0.624, 7.977], [6.348, 6.304, 8.85], [4.789, 2.78, 13.297], [4.498, 6.996, 11.19], [2.168, 0.381, 8.867], [7.698, 5.417, 8.846], [5.224, 9.623, 13.293], [1.395, 5.089, 10.21], [-0.024, 7.606, 18.315], [9.287, 1.361, 13.304], [5.577, 1.45, 18.679], [1.753, 0.868, 23.161], [1.78, 10.182, 19.313], [0.088, 8.888, 19.95], [3.502, 7.267, 23.592], [3.502, 10.074, 23.533], [7.001, 10.076, 23.541], [7.004, 2.017, 23.591], [3.502, 4.824, 23.538], [0.145, 0.847, 19.4], [6.95, 3.726, 19.992], [3.35, 6.16, 19.122], [8.742, 4.871, 21.585], [3.739, 7.116, 15.914], [8.751, 7.592, 21.777], [8.751, 0.87, 23.163], [5.251, 10.119, 21.579], [2.075, 3.637, 17.863], [0.007, 6.236, 19.76], [5.128, 10.219, 19.531], [7.007, 9.183, 19.834], [1.752, 6.118, 23.165], [3.988, 2.212, 16.415], [8.883, 1.772, 15.872], [8.741, 10.119, 21.579], [0.054, 7.134, 15.572], [7.0, 4.826, 23.546], [5.251, 4.87, 21.584], [5.253, 0.869, 23.165], [5.3, 3.823, 17.969], [5.255, 5.185, 19.447], [7.011, 6.304, 19.759], [3.502, 2.015, 23.591], [0.003, 3.455, 22.065], [8.75, 8.121, 15.184], [1.678, 4.934, 19.394], [1.75, 4.866, 21.583], [10.068, 4.39, 15.903], [3.504, 8.704, 22.062], [1.753, 2.34, 21.773], [5.252, 7.592, 21.78], [1.75, 10.115, 21.578], [3.687, 7.742, 17.857], [8.663, 5.098, 19.416], [0.0, 10.074, 23.531], [0.003, 7.267, 23.591], [2.046, 0.919, 17.547], [8.147, 1.41, 18.734], [0.003, 8.704, 22.061], [3.385, 0.864, 19.759], [7.002, 3.46, 22.068], [8.918, 10.317, 19.496], [7.004, 7.268, 23.593], [3.503, 3.455, 22.065], [-0.09, 3.743, 19.751], [3.631, 2.322, 18.389], [0.004, 2.015, 23.59], [8.751, 6.121, 23.168], [5.255, 2.342, 21.779], [8.723, 6.524, 17.888], [7.057, 7.793, 18.192], [5.253, 6.12, 23.169], [8.752, 2.343, 21.777], [0.001, 4.825, 23.536], [5.461, 6.515, 17.82], [2.682, 1.005, 15.481], [3.525, 3.746, 19.967], [1.752, 7.589, 21.775], [1.771, 8.6, 17.925], [7.002, 8.709, 22.065], [1.099, 5.94, 17.504], [0.394, 2.087, 12.905], [7.84, 4.051, 15.306], [8.978, 9.021, 17.96], [2.896, 9.627, 15.242], [6.886, 2.677, 18.545], [5.19, 9.071, 17.901], [3.552, 1.898, 13.916], [1.085, 0.904, 11.9], [10.316, 2.445, 17.707], [5.098, 4.102, 14.249], [2.172, 7.772, 14.28], [3.53, 8.861, 19.874], [9.905, 9.857, 15.117], [8.1, 3.842, 17.764], [3.805, 4.608, 16.015], [5.805, 7.593, 14.406], [7.266, 0.195, 12.319], [7.808, 6.219, 14.814], [0.794, 1.626, 14.688]]}, "run_times": ["melt and quench of 2 cells with the learned potential PET-MAD, 64 runs (164 atoms): 2,437 to 4,564 s each on 4 vCPUs (AMD EPYC, Intel Xeon).", "r²SCAN relaxation, 128 runs (164 atoms): 139 to 1,220 s each on 16 vCPUs (AMD EPYC, Intel Xeon).", "HSE06 single point, 4 runs (164 atoms): 522 to 1,167 s each on 16 vCPUs (AMD EPYC, Intel Xeon)."]}